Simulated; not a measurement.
{"formula": "InAsS4", "space_group": "I-4", "property": "point defect", "of": {"defect": "S on In's site"}, "method": {"name": "r²SCAN+rVV10 supercell at one k-point, searched from several starting structures in PBEsol, corrected for its size, and set against HSE06's band edges", "program": "VASP 6.6.1, with our DFT code for the band edges and the permittivity, and pydefect 0.10.1 for the correction"}, "notes": ["Charges from +3 to −3 were calculated, in a supercell of 48 atoms whose images lie 11.4 Å apart. There, at one mean-value k-point, away from Γ, VASP relaxed 25 defect structures with PBEsol, and then, with r²SCAN+rVV10, the best at each charge that the defect held. A relaxation stops, often at its first step in the second functional, once it is predicted to gain under 4 meV more in the first or 8 meV in the second, and that gain is counted. One that runs out of steps may have up to 50 meV left. The size correction (after Kumagai and Oba) uses a static permittivity of 8.3 to 10.5 by axis.", "Only the nearest neighbours are listed, so longer bonds may be left out.", "The remaining notes are on the crystal's structure and ground state.", "The gap in r²SCAN+rVV10 is typically 20 to 30% too narrow, by our tests."], "caution": "Some of these results are doubtful; see the notes after them.", "values": {"stable_charges": null, "transition_levels": null, "formation_energy_with_fermi_level_at_valence_band_top_eV": null, "formation_energy_with_fermi_level_in_mid_gap_eV": null}, "structure": {"cell": {"a": 5.703, "c": 9.33}, "sites": [["In", "2a", 0, 0, 0], ["As", "2c", 0, 0.5, 0.25], ["S", "8g", 0.2063, 0.2518, 0.3744]], "relaxed_in": "r²SCAN+rVV10", "starting_structure": "a calculated one from the Alexandria database"}, "ground_state": {"method": "r²SCAN+rVV10", "program": "our DFT code", "energy_above_hull_meV_per_atom": 84, "magnetic_order": "none"}, "notes_on_the_results": {"notes": ["The band edges are HSE06's, by our DFT code, 2.9 eV apart. Aligned by the mean electrostatic potential, HSE06's valence-band top lies 0.43 eV below r²SCAN+rVV10's, and its conduction-band bottom 0.36 eV above r²SCAN+rVV10's, whose gap is 2.15 eV with the supercell's settings. Unless it is said below, a deep level stays put while those edges move, so its depth changes by that edge's shift.", "The defect's levels aren't settled, since at a charge of −2 the whole cell rearranged. Started from the same rearrangement, the perfect supercell gains nothing that matters in PBEsol, so the rearrangement is the defect's own, and reaches too far for this cell.", "The study goes on without counting those runs of the defect, so none of the numbers below is settled. As the Fermi level rises through the gap, the defect's charge goes from +3 to +2, then +1, then 0, then −1, then −2, then −3. (+3/+2) lies 0.21 eV above the valence-band top and 2.72 eV below the conduction-band bottom. (+2/+1) lies 0.39 eV above the valence-band top and 2.54 eV below the conduction-band bottom. (+1/0) lies 1.08 eV above the valence-band top and 1.85 eV below the conduction-band bottom. (0/−1) lies 1.36 eV above the valence-band top and 1.58 eV below the conduction-band bottom. (−1/−2) lies 2.33 eV above the valence-band top and 0.60 eV below the conduction-band bottom. (−2/−3) lies 2.55 eV above the valence-band top and 0.39 eV below the conduction-band bottom.", "At a charge of +3, it has 3 S at 2.06 to 2.11 Å, where In had 4 S at 2.49 Å (of which 1 S is now 3.18 Å away), and lies 0.3 Å off the site, and one S atom has moved 1.0 Å off its site, and two S have formed a bond of 2.15 Å. At a charge of +2, with one unpaired electron and 73% of the atoms' spin on two S, it has 2 S at 2.03 to 2.10 Å, where In had 4 S at 2.49 Å (of which 2 S are now 2.90 to 3.19 Å away), and lies 0.4 Å off the site, and 2 S atoms have moved 0.7 to 0.9 Å off their sites, and two S have formed a bond of 2.16 Å. At a charge of +1, it has 4 S at 2.08 to 2.51 Å, where In had 4 S at 2.49 Å, and lies 0.4 Å off the site. At a charge of 0, with one unpaired electron and 80% of the atoms' spin on four S and one As, it has 2 S at 2.00 to 2.13 Å, where In had 4 S at 2.49 Å (of which 2 S are now 3.23 to 3.78 Å away), and lies 0.8 Å off the site, and 2 S atoms have moved 1.2 Å off their sites, and two S have formed a bond of 2.00 Å. At a charge of −1, it has 2 S at 1.98 to 2.15 Å, where In had 4 S at 2.49 Å (of which 2 S are now 2.95 to 3.65 Å away), and lies 0.8 Å off the site, and 3 S atoms have moved 0.7 to 0.9 Å off their sites, and two S have formed a bond of 2.12 Å.", "Formation energy, not settled: 1.97 eV with the Fermi level in mid-gap (0.40 eV at the valence-band top and −0.49 eV at the conduction-band bottom), under the conditions of growth that favour the defect most, with chemical potentials, counted from the elements at 0 K, of 0.00 eV for S and −1.93 eV for In, in equilibrium with elemental S and solid In₂S₃ from the Materials Project. Where the energy is below zero, the defect would form until it had moved the Fermi level. These energies put the crystal 84 meV per atom above its competing phases of other formulas, so it is taken as level with them, which narrows the chemical potentials' range or fixes them.", "At a charge of 0 the defect can capture an electron from the conduction-band bottom, which frees 1.58 eV. Its luminescence isn't settled, since its levels aren't, so these numbers are only for information. The atoms then move, by 9.2 amu^½ Å in mass-weighted distance, and give 0.20 eV to phonons, so the emission peaks at 1.38 eV. Of that relaxation, 0.03 eV is the correction for the cell's size, mostly for the ions' polarisation beyond it. The motion and its forces are only those within the cell. By the forces that set off that motion, the phonons' mean energy is 39 meV, and so the Huang–Rhys factor is 5.1. That makes the band 0.21 eV wide at half its height in the cold, and 0.26 eV at 300 K. The two states' parabolas cross 2.4 eV up, which is the classical barrier to capture without light. Any error in HSE06's gap passes into these energies.", "At a charge of −2 at least one starting structure didn't settle, or rearranged the whole cell, and is left out. That near the valence-band top, and at so high a charge, (+3/+2) may not lie in the gap at all, given the error of the correction for the cell's size.", "These further numbers aren't settled. Another state at a charge of −2 isn't counted, since the whole cell rearranged. If it is counted, then by r²SCAN+rVV10's own states, at +3, +2, +1, 0, −1, −2 and −3, (−1/−2) lies 0.90 eV below the conduction-band bottom, and (−2/−3) lies 0.10 eV below the conduction-band bottom."], "on_the_method": {"known_error": "This sort of defect wasn't checked systematically, but donors' levels deeper than 0.1 eV were 0.4 eV from measured ones on average, and anion vacancies' 0.6 eV; formation energies were 0.5 eV off for Schottky and Frenkel pairs, nearly all in halides, and a like calculation of neutral oxygen vacancies was 0.8 eV off."}}, "run_times": {"this_property": ["Our DFT code, r²SCAN single point, 2 runs (6 atoms): 6 s (4×4×4 k-mesh) and 8 s (245 k-points) on 4 vCPUs.", "Our DFT code, r²SCAN single point with band energies, 2 runs (6 atoms, 4×4×4 k-mesh): 6 s (bands at 18 k-points) and 12 s (bands at 81 k-points) on 4 vCPUs (Intel Xeon 6975P-C).", "Our DFT code, HSE06 single point with band energies (6 atoms, 4×4×4 k-mesh, bands at 2 k-points): 19 s on 16 vCPUs (AMD EPYC).", "Our DFT code, r²SCAN single point with band energies (6 atoms, 5×5×5 k-mesh, bands at 4 k-points): 7 s on 4 vCPUs (AMD EPYC).", "Our DFT code, r²SCAN DFPT Γ-point phonons, permittivity and Born charges with their ground state (6 atoms, 5×5×5 k-mesh, further k-points of its own for the field's response): 26 s on 4 vCPUs (Intel Xeon 6975P-C).", "pydefect, finite-size charge corrections, 41 runs: 2 to 4 s each on 4 vCPUs, summing to 1.8 min.", "Its runs, timed or not, include those on the perfect crystal, and any on an element, but not those behind its hull of competing phases."]}}